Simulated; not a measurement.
{"formula": "Ba2Ca2Ni3C5", "space_group": "C2/m", "property": "surface energy and work function", "of": {"face": "(1 0 0)", "termination": "Ca, with C at 1.00 Å beneath it as cut"}, "method": {"name": "r²SCAN on a slab", "program": "dft", "known_error": "In our r²SCAN tests, work functions were 0.2 eV too low on average and up to 0.7 (37 faces of 16 crystals), and five elements' mean surface energies within 21% of measurement; compounds' are untested."}, "notes": ["The surface stress is rough: in our test on one face of a metal, it went from 0.8 to 1.9 N/m with the mesh and the thickness.", "The cut isn't flat, but goes round some atoms.", "The cut breaks 4.9 Ba–C (2.88 Å) and 4.9 Ca–C (2.58 Å) bonds per nm², for the two new faces together.", "The slab is bare and stoichiometric. A learned potential (PET-OMat) chose its cut and starting positions, from which r²SCAN relaxed it. A reconstruction may have been missed, and no other thickness was tried."], "caution": "Some of these results are doubtful; see the notes after them.", "structure": {"cell": {"a": 11.418, "b": 3.873, "c": 10.491, "beta": 111.72}, "sites": [["Ba", "4i", 0.0872, 0, 0.3879], ["Ca", "4i", 0.2624, 0, 0.853], ["Ni", "2a", 0, 0, 0], ["Ni", "4i", 0.4439, 0, 0.1399], ["C", "2b", 0, 0.5, 0], ["C", "4i", 0.3314, 0, 0.366], ["C", "4i", 0.3823, 0, 0.2748]], "relaxed_in": "r²SCAN", "starting_structure": "a calculated one, made by putting other elements into a structure from the Materials Project or the Crystallography Open Database and relaxing it with the learned potential PET-OMat", "slab": {"atoms": 24, "thickness_A": 10.6, "surface_cell": {"a": 3.87, "b": 10.49, "gamma": 90.0}}}, "values": {"surface_energy_J_per_m2": 0.85, "work_function_eV": 2.43, "tensile_surface_stress_averaged_over_directions_N_per_m": 1.1, "outer_atoms_move_out_from_slab_middle_A": {"Ca": -0.45}}, "ground_state": {"method": "r²SCAN", "program": "dft", "energy_above_hull_meV_per_atom": 9, "magnetic_order": "none"}, "notes_on_the_results": {"notes": ["Those differ slightly, which adds to the error of any difference between the runs, and can by itself fail a check."]}, "run_times": {"this_property": ["The learned potential PET-OMat, first guess at the structure, which DFT may not use (12 atoms): 6 s on 4 vCPUs (Intel Xeon).", "The learned potential PET-OMat, screening and relaxations of candidate slabs, 3 runs (at most 112 atoms): from 63 s (1 face) to 12 min (14 faces) on 16 vCPUs, summing to 15 min.", "r²SCAN relaxation in a fixed cell, 4 runs (cell with vacuum, 6 steps): from 35 s (24 atoms, 60 k-points) to 90 s (48 atoms, 20 k-points) on 16 vCPUs, summing to 4.5 min.", "r²SCAN single point (24 atoms, 196 k-points, cell with vacuum): 85 s on 16 vCPUs (Intel Xeon).", "r²SCAN single point, 7 runs: from 49 s (12 atoms, 1,092 k-points) to 4.1 min (48 atoms, 42 k-points, cell with vacuum) on 16 vCPUs (Intel Xeon), summing to 12 min.", "Together these used 9.0 vCPU-hours.", "These runs were for 4 cuts of its faces together."]}}